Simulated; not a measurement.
{"formula": "Sc2Fe2C3", "space_group": "C2/m", "property": "electric field gradients and quadrupole couplings", "method": {"name": "r²SCAN", "program": "dft", "known_error": "In our tests on 74 crystals, none a known magnet or with a U, 83 quadrupole couplings lay typically 10% from the measured ones, but small ones can be far off, and in four salts with nearly degenerate d orbitals Fe's Mössbauer splittings were mostly 1.6 to 3 times too large."}, "notes": ["The gradients are for atoms at rest. Vzz is the tensor's principal value of largest size. A coupling is the size of eQVzz/h, for the isotope's tabulated quadrupole moment Q (Stone, IAEA, INDC(NDS)-0833, 2021). A site's number counts its element's sites in the structure's order.", "The gradients are those of the magnetic state, whose order, uneven filling of the orbitals or slight distortion can give a site a gradient or an asymmetry that the structure's symmetry forbids. Where it makes a site's atoms differ, the largest is given. An NQR line leaves out the hyperfine field of that order, which would split it.", "The remaining notes are on the crystal's structure and ground state.", "r²SCAN puts the magnetic metals Cr, Fe and Co too low in energy beside many of their compounds, so one that has been made can seem unstable, most of all where that element is among its competing phases.", "r²SCAN can give a metal moments that are too large, or that the real one lacks, and can choose the wrong order."], "caution": "Some of these results are doubtful; see the notes after them.", "structure": {"cell": {"a": 10.523, "b": 3.159, "c": 5.329, "beta": 114.92}, "sites": [["Sc", "4i", 0.3924, 0, 0.1623], ["Fe", "4i", 0.1646, 0, 0.3257], ["C", "2a", 0, 0, 0], ["C", "4i", 0.2347, 0, 0.7177]], "relaxed_in": "r²SCAN", "starting_structure": "a calculated one, made by putting other elements into a structure from the Materials Project or the Crystallography Open Database and relaxing it with the learned potential PET-OMat"}, "values": {"sites": {"Sc": {"Vzz_1e21_V_per_m2": 3.92, "asymmetry": 0.07, "Vzz_axis": "towards a neighbouring C", "isotope": "45Sc", "quadrupole_coupling_size_MHz": 20.8, "highest_NQR_line_MHz": 4.47}, "Fe": {"Vzz_1e21_V_per_m2": -5.06, "asymmetry": 0.2}, "C1": {"Vzz_1e21_V_per_m2": -1.19, "asymmetry": 0.51}, "C2": {"Vzz_1e21_V_per_m2": -1.44, "asymmetry": 0.26}}}, "ground_state": {"method": "r²SCAN", "program": "dft", "energy_above_hull_meV_per_atom": 86, "magnetic_order": "antiferromagnetic"}, "notes_on_the_results": {"notes": ["Among the atoms of Sc, Vzz lies along 2 different directions.", "At Fe, C1 and C2, a coarser mesh of k-points may change the gradient by up to a quarter, or by 0.04 × 10²¹ V/m² where it is small.", "The remaining notes are on the crystal's structure and ground state.", "In its magnetic order, a distortion shifts atoms by up to 0.01 Å, which is averaged out in the structure that is given."]}, "run_times": {"this_property": ["r²SCAN single point with electric field gradients, 2 runs (28 atoms, spin-polarised): 38 s (180 k-points) and 61 s (336 k-points) on 16 vCPUs (AMD EPYC)."]}}